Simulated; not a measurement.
{"formula": "GaAlAs2", "space_group": "P-4m2", "property": "barrier to an ion's migration", "of": {"ion": "As", "charge": -3, "mechanism": "vacancy", "path": "the easiest"}, "method": {"name": "r²SCAN in a supercell, on paths from nudged elastic bands in the learned potential PET-OMat", "program": "The DFT code, with UPET 0.3.1 and ASE 3.30 for the paths", "known_error": "Ions with a charge of over 2, whose supercells err more, weren't tested against measurements, but plain r²SCAN missed 15 measured barriers of other vacancies by 0.12 eV on average."}, "notes": ["Within one search, any second potential only recalculates the energies, with no atom moved, and its figures aren't given here.", "The remaining notes are on the crystal's structure and ground state.", "The gap in r²SCAN is typically 20 to 30% too narrow, by our tests."], "structure": {"cell": {"a": 4.013, "c": 5.668}, "sites": [["Ga", "1a", 0, 0, 0], ["Al", "1c", 0.5, 0.5, 0.5], ["As", "2g", 0, 0.5, 0.2507]], "relaxed_in": "r²SCAN", "starting_structure": "an ordered model of a disordered alloy, made by putting other elements into a structure from the Materials Project or the Crystallography Open Database and relaxing it with the learned potential PET-OMat"}, "values": {"barrier_eV": null}, "ground_state": {"method": "r²SCAN", "program": "dft", "energy_above_hull_meV_per_atom": 4, "magnetic_order": "none"}, "notes_on_the_results": {"notes": ["No barrier is given, since with the charge of As as a simple ion, the vacancy's supercell has no gap left, so either that isn't its charge or the supercell is too small.", "The search ran in the learned potential PET-OMat, in a supercell of 64 atoms that repeats every 11.4 Å, with the crystal's lattice held. The vacancy is made by removing As³⁻, against a uniform background charge. A real vacancy may take a lower charge than that.", "Energies are counted from the vacancy's lowest form, and the potential's values, in the same supercell, are in brackets. Those come from structures that the potential relaxed and DFT didn't. The hop calculated in r²SCAN is one of 4.01 Å along ⟨111⟩, with its saddle at 1.12 eV (1.94).", "DFT's steps broke off before they had settled the saddle at 1.12 eV, so that energy is only the last step's, and is no result. The potential's own energies, on structures that it relaxed and DFT didn't, give 1.94 eV in this supercell. Taken as they stand, DFT's give a path in the ab plane at 1.12 eV. That figure comes from a run that broke down, so it is no result."]}, "run_times": {"this_property": ["The learned potential PET-MAD, relaxations and nudged elastic bands for a vacancy's hops (63 atoms, at least 5 paths, minima and saddles relaxed again with 319 atoms): 15 min on 16 vCPUs (AMD EPYC).", "The learned potential PET-OMat, relaxations and nudged elastic bands for a vacancy's hops (63 atoms, at least 4 paths, minima and saddles relaxed again with 319 atoms): 10 min on 16 vCPUs (AMD EPYC).", "The learned potential PET-OMat, finite-difference Hessian to precondition DFT's steps, 2 runs (63 atoms): 28 to 31 s each on 4 vCPUs (Intel Xeon).", "r²SCAN single point, 14 runs (63 atoms, 1 k-point, charged cell): 18 to 35 s each on 4 vCPUs, summing to 5.9 min.", "Together these used 7.3 vCPU-hours."]}}